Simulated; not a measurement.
{"formula": "Mg5In4", "space_group": "I4/mmm", "property": "Bader charges", "method": {"name": "r²SCAN, with Bader's analysis of the density", "program": "our DFT code", "known_error": "In our tests on over 100 crystals, our DFT code's and VASP's mean charges of an element differed by 0.01 e in the median, and by about 0.3 e at most, in perchlorates, where our DFT code's match a calculation with all the electrons."}, "notes": ["Sites are numbered by element in the order of the structure's list, and are given only where an element's atoms differ by 0.05 e or more.", "A Bader charge is not an oxidation state: in a salt it's usually smaller, and in an alloy it also counts how the atoms share the space.", "Our own script averages the atoms' charges, and gives any maximum of the density on a bond between two like atoms of a non-metal or metalloid to those atoms.", "Electrons between the atoms, as in an electride, count as an atom's unless the density has a maximum there."], "values": {"mean_charges_e": {"Mg": 1.04, "In": -1.3}, "charges_of_unlike_sites_e": {"Mg1": 1.3, "Mg2": 0.97}, "mean_basin_volumes_Å3": {"Mg": 12.2, "In": 36.6}}, "structure": {"cell": {"a": 9.682, "c": 4.431}, "sites": [["Mg", "2a", 0, 0, 0], ["Mg", "8i", 0.3322, 0, 0], ["In", "8h", 0.3328, 0.3328, 0]], "relaxed_in": "r²SCAN", "starting_structure": "a calculated one from the Alexandria database"}, "ground_state": {"method": "r²SCAN", "program": "our DFT code", "energy_above_hull_meV_per_atom": 41, "magnetic_order": "none"}, "run_times": {"this_property": ["Our DFT code, r²SCAN single point with Bader charges (9 atoms, 648 k-points): 17 s on 4 vCPUs (AMD EPYC)."]}}